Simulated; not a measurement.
{"formula": "Cs6OCl4", "space_group": "R-3c", "property": "Bader charges", "method": {"name": "r²SCAN+rVV10, with Bader's analysis of the density", "program": "our DFT code", "known_error": "In our tests on over 100 crystals, our DFT code's and VASP's mean charges of an element differed by 0.01 e in the median, and by about 0.3 e at most, in perchlorates, where our DFT code's match a calculation with all the electrons."}, "notes": ["A Bader charge is not an oxidation state: in a salt it's usually smaller, and in an alloy it also counts how the atoms share the space.", "Our own script averages the atoms' charges, and gives any maximum of the density on a bond between two like atoms of a non-metal or metalloid to those atoms.", "The remaining notes are on the crystal's structure and ground state.", "The gap in r²SCAN+rVV10 is typically 20 to 30% too narrow, by our tests."], "values": {"mean_charges_e": {"Cs": 0.81, "O": -1.45, "Cl": -0.86}, "mean_basin_volumes_Å3": {"Cs": 37.6, "O": 18.3, "Cl": 38.0}}, "structure": {"cell": {"a": 13.091, "c": 16.623}, "sites": [["Cs", "36f", 0.0334, 0.1907, 0.4008], ["O", "6b", 0, 0, 0], ["Cl", "6a", 0, 0, 0.25], ["Cl", "18e", 0.3834, 0, 0.25]], "relaxed_in": "r²SCAN+rVV10", "starting_structure": "a measured one from the Crystallography Open Database"}, "ground_state": {"method": "r²SCAN+rVV10", "program": "our DFT code", "energy_above_hull_meV_per_atom": 7, "magnetic_order": "none"}, "notes_on_the_results": {"notes": ["The basins leave out 4% of the cell, where the density is under 0.001 electrons per bohr³."]}, "run_times": {"this_property": ["Our DFT code, r²SCAN+rVV10 single point with Bader charges (22 atoms, 54 k-points): 19 s on 16 vCPUs (AMD EPYC)."]}}